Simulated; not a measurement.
{"formula": "AuS2Br2", "space_group": "P-1", "property": "orbital make-up of the electronic states", "method": {"name": "r²SCAN+rVV10, with Löwdin's projections of the states", "program": "our DFT code", "known_error": "In our tests on 61 crystals, our DFT code and VASP agreed within 0.05 eV on a centre and 1 point on a share nine times in ten, but another choice of orbitals often changes a share by 10 to 60% of itself, and typically moves a centre by 0.1 eV, or by 0.3 for an early metal's d and 0.7 for a metal's p."}, "notes": ["Our DFT code projects the states on free atoms' orbitals, made orthogonal by Löwdin's method, and our own script averages over energy, so counts and shares are approximate.", "A shell's centre is the mean energy of the middle 80% of its filled states, over all its element's atoms, and its marks are the means around their 10% and 90% points. Its count includes its share of the bonds, so a formally empty shell has one too.", "Energies are from the valence-band top, and states are counted down to −12 eV, or −17 for S 3p and Br 4p. A shell may have gaps between its marks, so its centre is a mean and needn't be a level. Weight in a distant band can pull a mark far out, and the centre too.", "The shares of the highest filled and the lowest empty state are means over any states that are degenerate with them. Those within 0.3 eV can differ, since a flatter band nearby can outweigh that state.", "The rest of the states lies in shells that aren't named, such as most elements' outer s, or in no orbital, as between the atoms. Most metals' empty p shells aren't projected on, so their neighbours' counts and shares take in part of that weight.", "These states are calculated without spin–orbit coupling, which would split Au 5d and Br 4p."], "caution": "The crystal's structure or ground state is in some doubt; see the notes after the results.", "values": {"filled_shells": {"Au 5d": {"electrons_per_atom": 9.3, "centre_eV": -4.14, "lower_mark_eV": -6.0, "upper_mark_eV": -2.0}, "S 3p": {"electrons_per_atom": 4.1, "centre_eV": null, "lower_mark_eV": null, "upper_mark_eV": -0.6}, "Br 4p": {"electrons_per_atom": 5.3, "centre_eV": -2.49, "lower_mark_eV": -5.4, "upper_mark_eV": -0.9}}, "shares_within_0.3_eV_of_the_valence_band_top_percent": {"S 3p": 56, "Br 4p": 30, "Au 5d": 9, "the rest": 5}, "shares_within_0.3_eV_of_the_conduction_band_bottom_percent": {"Br 4p": 39, "S 3p": 31, "Au 5d": 25, "the rest": 5}, "shares_of_the_highest_filled_state_percent": {"S 3p": 66, "Br 4p": 22, "Au 5d": 5, "the rest": 6}, "shares_of_the_lowest_empty_state_percent": {"Br 4p": 36, "S 3p": 32, "Au 5d": 27, "the rest": 5}}, "structure": {"cell": {"a": 6.368, "b": 6.536, "c": 7.867, "alpha": 95.36, "beta": 112.49, "gamma": 109.98}, "sites": [["Au", "2i", 0.1929, 0.3354, 0.0155], ["S", "2i", 0.0717, 0.094, 0.4145], ["S", "2i", 0.2076, 0.0304, 0.8425], ["Br", "2i", 0.1975, 0.6704, 0.2279], ["Br", "2i", 0.4272, 0.6471, 0.7294]], "relaxed_in": "r²SCAN+rVV10", "starting_structure": "a calculated one from the Alexandria database"}, "ground_state": {"method": "r²SCAN+rVV10", "program": "our DFT code", "energy_above_hull_meV_per_atom": 1, "magnetic_order": "none"}, "notes_on_the_results": {"notes": ["Part of S 3p lies far down, among the s bands, which pull its lower mark down to −8.8 eV, and can pull its centre too, which comes out at −3.62 eV, so neither is given as a value.", "The remaining notes are on the crystal's structure and ground state.", "In our tests on compounds of Rh, Ir, Pd, Pt or Au with oxygen or a halogen, so narrow a gap in r²SCAN+rVV10 was typically 45 to 65% narrower than HSE06's, which may itself be too wide."]}, "run_times": {"this_property": ["Our DFT code, r²SCAN+rVV10 single point with density of states (10 atoms, 120 k-points, 880-point k-mesh for the density of states): 53 s on 16 vCPUs (Intel Xeon)."]}}